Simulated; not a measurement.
{"formula": "BaCaCuAl", "space_group": "R3m", "property": "relaxed structure and formation energy", "method": {"name": "r²SCAN+rVV10", "program": "dft", "known_error": "On layered crystals in our tests, it missed measured formation enthalpies by 0.08 eV per atom and volumes by 1.9% on average. Its competing phases and elements may have used any of our builds. Put on one zero, their energies agreed within 0.13 meV per atom in nine of ten, but about one magnetic run in fifty ended in another state."}, "notes": ["A learned potential took the relaxation's first steps, and DFT finished it. No distortion of lower symmetry was looked for, except any that an order of spins or orbitals brings, so the crystal may be unstable against one.", "The hull is built from a list of measured and predicted phases of these elements, in the same method. Most of those were relaxed by a learned potential and then loosely by DFT, which in a few left the potential's cell as it was.", "In our tests the cohesive energies of 22 transition metals missed by 0.4 eV per atom on average, and a compound carries its elements' errors in proportion.", "The states at the Fermi level are averaged over about 0.1 eV.", "The formation energy is relative to bcc Ba, fcc Ca, fcc Cu and fcc Al.", "Our list of phases has no other structure of this formula, so none was compared."], "caution": "Some of these results are doubtful; see the notes after them.", "values": {"formation_energy_eV_per_atom": -0.115, "energy_above_hull_meV_per_atom": 96, "cohesive_energy_eV_per_atom": 3.19, "band_gap_eV": 0.0, "states_at_fermi_level_per_eV_per_atom": 0.88, "unenhanced_sommerfeld_coefficient_mJ_per_K2_per_mol_of_atoms": 2.07, "density_g_per_cm3": 3.4, "volume_Å3_per_atom": 32.71, "magnetic_order": "ferromagnetic", "kind_of_order_is_decided_in_this_method": false, "net_moment_μB_per_formula_unit": 0.6, "dimensions_of_bonding": 2, "is_polar": true, "nearest_neighbours_Å": {"Cu–Al": 2.51, "Ca–Cu": 3.11, "Ba–Al": 3.45}, "neighbours": {"Ba": "3 Al at 3.45 Å, 3 Cu at 3.49 Å, 1 Ca at 4.25 Å and 6 Ba at 4.35 Å", "Ca": "3 Cu at 3.11 Å and 3 Al at 3.14 Å", "Cu": "3 Al at 2.51 Å, 3 Ca at 3.11 Å and 3 Ba at 3.49 Å", "Al": "3 Cu at 2.51 Å, 3 Ca at 3.14 Å and 3 Ba at 3.45 Å"}, "lowest_mixture_of_other_formulas": [{"formula": "Ca3Cu4Al2", "space_group": "C2/m", "share_of_atoms": 0.4, "formation_energy_eV_per_atom": -0.243, "structure_is_from": "Alexandria"}, {"formula": "CaCuAl2", "space_group": "Cmcm", "share_of_atoms": 0.289, "formation_energy_eV_per_atom": -0.355, "structure_is_by_analogy": true}, {"formula": "Ba", "share_of_atoms": 0.25}, {"formula": "Ca8Al3", "space_group": "P-1", "share_of_atoms": 0.061, "formation_energy_eV_per_atom": -0.186, "structure_is_from": "the Materials Project"}], "energy_above_that_mixture_meV_per_atom": 96}, "structure": {"cell": {"a": 4.349, "c": 23.968}, "sites": [["Ba", "3a", 0, 0, 0], ["Ca", "3a", 0, 0, 0.1774], ["Cu", "3a", 0, 0, 0.4342], ["Al", "3a", 0, 0, 0.7651]], "relaxed_in": "r²SCAN+rVV10", "before_relaxation": {"source": "a calculated one from the Alexandria database", "space_group": "R3m", "cell": {"a": 4.377, "c": 24.098}, "sites": [["Ba", "3a", 0, 0, 0], ["Ca", "3a", 0, 0, 0.1777], ["Cu", "3a", 0, 0, 0.4354], ["Al", "3a", 0, 0, 0.7652]]}}, "notes_on_the_results": {"notes": ["The strongest bonds, judged by their lengths, form layers, and the shortest contact between those is Ba–Ca at 4.50 Å.", "The magnetic order is undecided, since no order with opposed spins was tried. DFT often gives a metal weak moments that the real one lacks, so this one's may not be real."]}, "run_times": {"relaxation_and_ground_state": ["The learned potential PET-MAD, first guess at the structure, which DFT may not use (4 atoms): 20 s on 4 vCPUs (AMD EPYC).", "r²SCAN+rVV10 single point, 4 runs (4 atoms): from 7 s (256 k-points, light settings) to 19 s (256 k-points, spin-polarised, light settings) on 4 vCPUs (AMD EPYC), summing to 56 s.", "r²SCAN+rVV10 relaxation, 3 runs (4 atoms): from 23 s (1,728 k-points, 5 steps) to 47 s (1,728 k-points, spin-polarised, 4 steps) on 16 vCPUs (AMD EPYC), summing to 95 s.", "r²SCAN+rVV10 relaxation (4 atoms, 338 k-points, 6 steps): 23 s on 4 vCPUs (AMD EPYC).", "r²SCAN+rVV10 single point with band energies (4 atoms, 1,728 k-points, bands at 180 k-points, spin-polarised): 37 s on 16 vCPUs (AMD EPYC).", "Together these used 42 vCPU-minutes."]}}